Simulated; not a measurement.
{"formula": "K2Se2O7", "space_group": "C2/c", "property": "elastic stiffness", "method": {"name": "r²SCAN, from the stresses under strains of about 1% with the atoms relaxed, at 0 K", "program": "dft", "known_error": "In our tests of r²SCAN on semiconductors and insulators without moments, the bulk modulus was typically 6% from the measured one (167 crystals), and the shear modulus 4%, mostly too high (57)."}, "notes": ["The constants are the independent ones, in Voigt's notation, with x along a and y in the plane of a and b.", "The first three moduli are a polycrystal's, as Hill's means of Reuss's and Voigt's bounds, and they give the sound speeds and the Debye temperature. The hydrostatic bulk modulus is a single crystal's, in the limit of zero pressure. The minimum conductivity is Cahill's estimate of what vibrations alone would carry in the same solid fully disordered, at high temperature, and isn't the crystal's.", "An elastically stable crystal can still have unstable vibrations.", "The remaining notes are on the crystal's structure and ground state.", "The gap in r²SCAN is typically 20 to 30% too narrow, by our tests."], "caution": "The crystal's structure or ground state is in some doubt; see the notes after the results.", "values": {"bulk_modulus_GPa": 26.4, "shear_modulus_GPa": 13.3, "young_modulus_GPa": 34.1, "poisson_ratio": 0.28, "elastically_stable": true, "elastic_constants_GPa": {"C11": 50.0, "C12": 13.2, "C13": 15.7, "C22": 51.5, "C23": 14.5, "C33": 51.6, "C44": 10.6, "C55": 13.4, "C66": 9.7, "C15": -3.8, "C25": -4.9, "C35": 1.8, "C46": -2.1}, "density_g_per_cm3": 3.2, "hydrostatic_bulk_modulus_GPa": 26.2, "bulk_modulus_bounds_GPa": [26.2, 26.7], "shear_modulus_bounds_GPa": [12.5, 14.1], "universal_anisotropy_index": 0.65, "bulk_over_shear_modulus": 1.99, "young_moduli_along_x_y_z_GPa": [42.7, 44.1, 43.3], "linear_compressibilities_along_x_y_z_per_TPa": [13.5, 13.5, 11.2], "longitudinal_sound_speed_km_per_s": 3.72, "transverse_sound_speed_km_per_s": 2.04, "mean_sound_speed_km_per_s": 2.27, "debye_temperature_K": 266, "minimum_lattice_thermal_conductivity_W_per_m_K": 0.67}, "structure": {"cell": {"a": 12.833, "b": 7.536, "c": 7.499, "beta": 93.84}, "sites": [["K", "8f", 0.1454, 0.1469, 0.3668], ["Se", "8f", 0.1064, 0.321, 0.8717], ["O", "4e", 0, 0.5655, 0.25], ["O", "8f", 0.0557, 0.1988, 0.0216], ["O", "8f", 0.1632, 0.2001, 0.7279], ["O", "8f", 0.174, 0.4889, 0.9462]], "relaxed_in": "r²SCAN", "starting_structure": "a calculated one from the Materials Project"}, "ground_state": {"method": "r²SCAN", "program": "dft", "energy_above_hull_meV_per_atom": 0, "magnetic_order": "none"}, "notes_on_the_results": {"notes": ["The remaining notes are on the crystal's structure and ground state.", "Learned potentials relaxed some other structures of this formula and put them higher, and DFT didn't calculate them, so one may still be lower."]}, "run_times": {"this_property": ["r²SCAN relaxation in a fixed cell for the elastic constants, 9 runs (22 atoms, 50 k-points): from 11 s (2 steps) to 26 s (7 steps) on 16 vCPUs (AMD EPYC), summing to 3.0 min."]}}